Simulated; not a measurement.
{"material": "amorphous LaAlO₃", "defect": "interstitial B", "method": "These results are calculated by density functional theory, in the hybrid HSE06 unless a key names another functional. The film is modelled by 6 periodic cells, with no surface, which were chosen from 8 for a low energy and a wide gap. First the learned potential PET-MAD-S 1.6 quenched them from the melt at about 60 K/ps, with springs to keep hot anions from pairing. r²SCAN then aged each by keeping whichever of over 100 local disturbances lowered it, and r²SCAN+rVV10 relaxed it to zero stress. Plain r²SCAN then relaxed its atoms once more. Each site is a random hollow of a cell. The film only relaxes about the defect, and isn't melted or annealed with it, so an impurity that was there during growth may be bonded otherwise. The search can move the defect by a bond or more, and to another place at each charge. Our plane-wave PAW DFT code relaxed each charge at fixed volume and spin, first in r²SCAN (500 eV) from distorted starts and from the neighbouring charges' structures, and then in HSE06 (450 eV) from the best of those, at the k-point (¼, ¼, ¼), with Γ too for the band edges. Spin–orbit coupling and zero-point motion are left out. Charged cells have Kumagai and Oba's correction, and vertical levels that of Gake et al., both in our own code, with the film's dielectric constants from perturbation theory in r²SCAN, at Γ in one to three of its cells.", "known_error": "In our tests, mostly on vacancies, H and main-group guests in oxides and nitrides, a site's thermodynamic level in HSE06 moved by 0.05 eV in VASP at the same structures (root mean square), by 0.2 in a cell four times as large, and by 0.2 with 60% more starts, which moved a mean of six sites by 0.1. Most hardly moved, and a few by 1 eV or more. Those starts moved HSE06's vertical levels by 0.4 eV, and formation energies in both HSE06 and r²SCAN by 0.2, apart from two sites in Si₃N₄. Where we compared them, HSE06's gaps of such cells lay from about 1.5 eV under measured ones (SiO₂ and AlN) to about 1 over (Nb₂O₅), so whether a level near an edge is in a real film's gap isn't settled.", "check_against_measurements": "In HSE06, eleven vertical levels in amorphous oxides were 0.9 eV from measured absorption, photoemission and detrapping energies (root mean square), which misses our bar of 0.6, though an absorption also has the attraction that these leave out. The error in a change was 1.2 eV, against 2.1 for predicting none. HSE06's thermodynamic levels in two silicate glasses failed against redox potentials in melts: under 80% of pairs were in order, and changes were worse than predicting none. A melt compensates each charge and these cells don't, and the errors follow the defect's charge, by about 1 eV for each unit.", "definitions": "A level is the Fermi level at which two relaxed charges are equal in energy, whatever barrier lies between them. A vertical level keeps the atoms of its first charge, and has no attraction between electron and hole. Each method's edges are its own highest filled and lowest empty levels of the same cell with nothing added. They can be tail states, and they and the film's own traps can lie on the miscoordinated atoms that a fast quench leaves. U is the level at which a charge gains an electron less that at which it loses one. It is given only at sites where every carrier is on or beside the defect, and the spin on the B changes in both steps with no bond between anions made or broken, so its mean needn't be the difference of the mean levels. A carrier counts as spread if under about half of it lies in a sphere of 15 atoms' volume. So small a cell can't hold a shallow, hydrogen-like state. A state with no unpaired electron is spin-restricted. Each method has its own state of each charge, which is the lowest that it found, except that one with a spread carrier has to be 0.7 eV lower to count, and one with a carrier trapped elsewhere 0.5 eV. Charges that weren't tried can be lower, as the film itself can trap further carriers. A bond is any contact within 0.45 Å of the covalent radii's sum that no third atom bridges at over 80°. Formation energies have the Fermi level at the method's own valence edge, and exchange atoms with α-rhombohedral B. They leave out what the glass itself gained, where undoing the defect shows a gain. If the B held all the change, its formal valence would be the charge. An atom's spin or share is that in its Voronoi cell.", "charges_tried": ["+3", "+2", "+1"], "site": "4 of 6", "place_angstrom": [11.69, 9.08, 4.34], "the_host_cells_atoms_by_number_of_bonds_in_r2scan": {"Al": {"4": 18, "5": 3}, "La": {"5": 1, "6": 6, "7": 10, "8": 4}, "O": {"3": 24, "4": 37, "5": 2}}, "structure_before_relaxing_made_from_the_r2scan_host": {"lattice_angstrom": [[11.902, 0.351, 0.035], [0.346, 11.219, -0.423], [0.026, -0.409, 11.36]], "positions_angstrom": {"Al1": [9.3, 8.89, 8.03], "Al2": [11.75, 7.16, 7.25], "Al3": [11.86, 4.49, 6.2], "Al4": [4.35, 1.67, 6.8], "Al5": [8.43, 8.56, 0.82], "Al6": [2.98, 4.96, 9.39], "Al7": [7.0, 9.37, 9.69], "Al8": [3.85, 4.18, 2.3], "Al9": [6.9, 2.57, 5.66], "Al10": [3.5, 7.81, 3.26], "Al11": [11.81, 8.93, 9.89], "Al12": [4.44, 10.61, 8.64], "Al13": [4.52, 2.49, 10.44], "Al14": [7.47, 3.2, 0.11], "Al15": [6.92, 3.77, 2.6], "Al16": [9.24, 3.97, 4.76], "Al17": [11.14, 1.96, 3.05], "Al18": [2.06, 10.48, 10.51], "Al19": [3.44, 1.39, 0.8], "Al20": [4.9, 1.44, 3.65], "Al21": [9.99, 2.93, 9.36], "La22": [5.13, 9.78, 1.43], "La23": [1.77, 1.89, 4.65], "La24": [2.36, 7.33, 0.39], "La25": [8.06, 5.72, 7.54], "La26": [3.8, 4.68, 5.91], "La27": [9.76, 8.42, 4.97], "La28": [6.03, 10.13, 5.41], "La29": [9.62, 0.05, 11.1], "La30": [11.67, 9.86, 2.2], "La31": [1.97, 9.15, 6.77], "La32": [8.18, 0.57, 3.15], "La33": [9.5, 5.98, 2.02], "La34": [11.05, 5.88, 10.09], "La35": [6.25, 5.96, 11.46], "La36": [5.01, 7.25, 8.21], "La37": [10.38, 0.74, 6.16], "La38": [7.34, 1.38, 8.5], "La39": [1.22, 1.65, 8.37], "La40": [0.93, 6.02, 3.69], "La41": [6.2, 6.78, 4.0], "La42": [1.05, 3.59, 0.58], "O43": [6.67, 6.02, 9.24], "O44": [5.27, 9.36, 9.53], "O45": [6.36, 11.12, 3.05], "O46": [8.87, 2.27, 10.58], "O47": [7.46, 8.31, 5.11], "O48": [4.96, 0.54, 7.99], "O49": [7.23, 2.28, 1.58], "O50": [0.37, 2.91, 2.79], "O51": [3.19, 5.73, 7.82], "O52": [6.2, 2.88, 10.28], "O53": [7.64, 4.69, 0.99], "O54": [12.26, 10.57, 10.26], "O55": [4.11, 6.01, 10.33], "O56": [9.74, 10.0, 6.77], "O57": [2.66, 10.66, 8.82], "O58": [8.08, 4.72, 3.63], "O59": [3.86, 3.14, 0.79], "O60": [9.28, 10.05, 1.13], "O61": [11.23, 5.34, 0.81], "O62": [9.39, 4.5, 8.97], "O63": [1.52, 5.15, 10.35], "O64": [2.8, 2.41, 6.84], "O65": [12.05, 8.43, -0.02], "O66": [2.43, 5.17, 1.93], "O67": [9.97, 7.36, 7.38], "O68": [11.64, 3.03, 9.91], "O69": [3.3, 3.22, 9.47], "O70": [9.7, 1.56, 8.29], "O71": [3.51, 6.43, 4.32], "O72": [8.2, 3.64, 6.13], "O73": [6.38, 2.58, 3.97], "O74": [10.9, 7.7, 3.02], "O75": [7.8, 10.93, 9.62], "O76": [3.91, 0.74, 2.31], "O77": [11.94, 5.48, 7.62], "O78": [9.17, 7.18, 0.04], "O79": [2.93, 9.75, 0.13], "O80": [1.45, 4.36, 5.23], "O81": [5.48, 4.82, 2.44], "O82": [4.25, 0.88, 5.23], "O83": [11.83, 2.78, 6.47], "O84": [4.68, 8.94, 3.89], "O85": [0.63, 7.84, 8.44], "O86": [10.08, 10.42, 3.91], "O87": [5.85, 6.05, 6.28], "O88": [10.1, 9.11, 9.56], "O89": [4.31, 0.71, 10.6], "O90": [1.86, 8.15, 2.77], "O91": [4.45, 7.54, 1.73], "O92": [7.6, 8.51, 8.27], "O93": [3.75, 3.02, 3.64], "O94": [6.97, 8.97, -0.08], "O95": [0.71, -0.14, 6.87], "O96": [4.27, 9.36, 7.08], "O97": [5.56, 2.94, 6.74], "O98": [7.63, 7.64, 2.16], "O99": [1.78, 1.26, 0.33], "O100": [10.35, 1.06, 1.81], "O101": [12.06, 0.73, 3.94], "O102": [12.3, 7.82, 5.73], "O103": [7.41, 0.93, 6.06], "O104": [10.54, 5.09, 5.1], "O105": [9.74, 2.4, 4.11], "B106": [11.69, 9.08, 4.34]}}, "gap_in_hse06_ev": 5.37, "gap_in_r2scan_ev": 4.31, "levels": [{"charges": "+3/+2", "above_valence_edge_in_hse06_ev": 3.96, "below_conduction_edge_in_hse06_ev": 1.41, "above_valence_edge_in_r2scan_ev": 3.11}, {"charges": "+2/+1", "above_valence_edge_in_hse06_ev": 3.42, "below_conduction_edge_in_hse06_ev": 1.96, "above_valence_edge_in_r2scan_ev": 2.69}, {"charges": "+3/+1", "above_valence_edge_in_hse06_ev": 3.69, "below_conduction_edge_in_hse06_ev": 1.68, "above_valence_edge_in_r2scan_ev": 2.9}], "vertical_levels": [{"from_charge": "+2", "to_charge": "+3", "above_valence_edge_in_hse06_ev": 2.02, "below_conduction_edge_in_hse06_ev": 3.35}, {"from_charge": "+2", "to_charge": "+1", "above_valence_edge_in_hse06_ev": 5.09, "below_conduction_edge_in_hse06_ev": 0.28}, {"from_charge": "+1", "to_charge": "+2", "above_valence_edge_in_hse06_ev": 0.27, "below_conduction_edge_in_hse06_ev": 5.11}], "u_by_charge_in_hse06_ev": {"+2": -0.55}, "states_in_hse06": [{"charge": "+3", "unpaired_electrons": 0, "lowest_of_the_charges_tried_at_fermi_levels": "below 3.69 eV", "formation_energy_in_r2scan_ev": -6.89, "correction_included_in_hse06_ev": 1.15, "bonds_of_the_added_B": "O at 1.36, O at 1.37, O at 1.39, La at 2.71 Å", "unpaired_electrons_tried_in_either_method": [0], "starts": {"HSE06": 1, "r²SCAN": 8}, "largest_force_ev_per_angstrom": 0.024, "relaxed_positions_of_atoms_that_moved_over_0.15_angstrom": {"Al1": [9.13, 8.88, 8.03], "Al2": [11.59, 7.3, 7.06], "Al5": [8.49, 8.49, 1.0], "Al7": [7.02, 9.19, 9.88], "Al10": [3.23, 7.88, 3.72], "Al11": [11.83, 8.92, 9.73], "Al12": [4.52, 10.62, 8.81], "La22": [4.98, 9.85, 1.15], "La23": [1.83, 1.77, 4.76], "La27": [9.15, 8.65, 4.86], "La28": [5.56, 10.14, 5.42], "La30": [11.55, 10.12, 2.14], "La31": [2.16, 9.25, 6.8], "La32": [8.0, 0.59, 3.21], "La35": [6.41, 5.67, 11.26], "La38": [7.57, 0.89, 8.25], "La40": [0.81, 5.15, 3.33], "La41": [6.11, 6.56, 4.05], "La42": [1.18, 3.6, 0.32], "O43": [6.63, 5.77, 9.14], "O44": [5.29, 9.38, 9.85], "O45": [6.19, 11.06, 3.01], "O46": [8.83, 2.11, 10.46], "O47": [6.95, 8.43, 5.04], "O52": [6.15, 3.08, 10.49], "O53": [7.85, 4.55, 1.02], "O55": [4.14, 6.09, 10.47], "O56": [9.15, 10.21, 6.89], "O61": [11.53, 5.53, 1.09], "O65": [12.11, 8.42, -0.17], "O67": [9.83, 7.56, 7.01], "O70": [9.86, 1.6, 8.2], "O71": [3.7, 6.33, 4.36], "O74": [11.09, 7.75, 3.51], "O75": [7.86, 10.71, 9.67], "O76": [3.76, 0.74, 2.35], "O77": [11.74, 5.64, 7.48], "O78": [9.17, 7.07, 0.18], "O79": [2.77, 9.73, 0.15], "O81": [5.55, 4.8, 2.28], "O84": [3.51, 9.18, 4.81], "O85": [0.55, 7.93, 8.2], "O88": [10.11, 8.98, 9.47], "O90": [1.45, 7.91, 3.33], "O91": [4.16, 8.02, 2.22], "O92": [7.54, 8.26, 8.46], "O94": [6.99, 8.76, 0.11], "O96": [4.41, 9.35, 7.4], "O98": [8.16, 7.73, 2.59], "O102": [12.34, 7.97, 5.55], "O103": [7.4, 0.93, 5.86], "O104": [10.6, 4.96, 4.94], "B106": [12.24, 8.04, 4.18]}}, {"charge": "+2", "unpaired_electrons": 1, "carriers": "on or beside the defect", "formation_energy_in_r2scan_ev": -3.79, "correction_included_in_hse06_ev": 0.54, "bonds_of_the_added_B": "O at 1.43, O at 1.43, O at 1.48 Å", "atoms_with_most_spin": [{"atom": "B106", "spin": 0.47}, {"atom": "La30", "spin": 0.13, "from_the_added_atom_angstrom": 2.7, "bonds": "O at 2.34, O at 2.41, O at 2.47, O at 2.51, O at 2.71, O at 2.82 Å"}], "unpaired_electrons_tried_in_either_method": [1], "starts": {"HSE06": 1, "r²SCAN": 13}, "largest_force_ev_per_angstrom": 0.052, "relaxed_positions_of_atoms_that_moved_over_0.15_angstrom": {"Al2": [11.65, 7.28, 6.98], "Al5": [8.51, 8.49, 0.98], "Al7": [7.06, 9.19, 9.84], "Al10": [3.26, 7.85, 3.63], "Al11": [11.87, 8.93, 9.63], "Al12": [4.53, 10.62, 8.77], "La22": [4.99, 9.85, 1.12], "La23": [1.82, 1.83, 4.78], "La27": [9.22, 8.66, 4.8], "La28": [5.62, 10.15, 5.39], "La30": [11.59, 10.14, 2.28], "La31": [2.18, 9.25, 6.65], "La32": [8.0, 0.62, 3.19], "La35": [6.4, 5.69, 11.28], "La37": [10.51, 0.78, 6.09], "La38": [7.6, 0.9, 8.25], "La40": [0.82, 5.31, 3.41], "La41": [6.13, 6.58, 4.04], "La42": [1.15, 3.59, 0.41], "O43": [6.65, 5.82, 9.16], "O44": [5.32, 9.37, 9.79], "O45": [6.18, 11.07, 3.01], "O46": [8.86, 2.1, 10.48], "O47": [7.01, 8.43, 5.03], "O52": [6.19, 3.09, 10.47], "O53": [7.87, 4.57, 1.02], "O54": [12.25, 10.57, 10.08], "O55": [4.15, 6.07, 10.48], "O56": [9.2, 10.23, 6.86], "O61": [11.55, 5.59, 1.08], "O65": [12.18, 8.36, -0.33], "O67": [9.88, 7.58, 6.95], "O70": [9.86, 1.61, 8.19], "O71": [3.72, 6.3, 4.32], "O74": [11.1, 7.75, 3.44], "O75": [7.89, 10.7, 9.67], "O77": [11.76, 5.64, 7.52], "O78": [9.2, 7.09, 0.17], "O81": [5.55, 4.81, 2.28], "O84": [3.58, 9.15, 4.71], "O85": [0.59, 8.0, 8.07], "O86": [9.95, 10.57, 3.89], "O88": [10.14, 8.98, 9.42], "O90": [1.51, 7.85, 3.18], "O91": [4.24, 7.97, 2.16], "O92": [7.58, 8.27, 8.42], "O94": [7.01, 8.76, 0.08], "O95": [0.8, -0.04, 6.79], "O96": [4.41, 9.35, 7.35], "O98": [8.13, 7.72, 2.55], "O102": [12.48, 7.74, 5.45], "O103": [7.32, 0.94, 5.89], "O104": [10.57, 4.98, 5.0], "B106": [12.25, 8.24, 4.13]}}, {"charge": "+1", "unpaired_electrons": 0, "carriers": "on or beside the defect", "lowest_of_the_charges_tried_at_fermi_levels": "above 3.69 eV", "formation_energy_in_r2scan_ev": -1.09, "correction_included_in_hse06_ev": 0.18, "bonds_of_the_added_B": "O at 1.35, O at 1.41, Al at 2.20 Å", "other_minima": [{"uncorrected_energy_over_this_in_hse06_ev": 0.19, "unpaired_electrons": 0}], "unpaired_electrons_tried_in_either_method": [0, 2], "starts": {"HSE06": 2, "r²SCAN": 17}, "largest_force_ev_per_angstrom": 0.051, "relaxed_positions_of_atoms_that_moved_over_0.15_angstrom": {"Al1": [9.12, 8.85, 8.05], "Al2": [11.52, 7.24, 6.91], "Al4": [4.36, 1.82, 6.92], "Al5": [8.51, 8.46, 1.04], "Al6": [3.17, 4.94, 9.49], "Al7": [7.04, 9.2, 9.9], "Al10": [3.22, 7.99, 3.52], "Al11": [11.87, 8.89, 9.53], "Al12": [4.52, 10.62, 8.77], "Al14": [7.62, 3.06, 0.12], "La22": [5.01, 9.88, 1.14], "La23": [1.8, 1.93, 4.79], "La25": [8.13, 5.53, 7.5], "La27": [9.02, 8.76, 4.91], "La28": [5.5, 10.23, 5.37], "La29": [9.68, -0.19, 11.22], "La30": [11.71, 10.02, 2.59], "La31": [2.13, 9.33, 6.65], "La32": [8.01, 0.61, 3.2], "La33": [9.58, 5.87, 2.19], "La35": [6.52, 5.66, 11.22], "La37": [10.62, 0.71, 6.16], "La38": [7.6, 0.88, 8.29], "La40": [1.0, 5.62, 3.44], "La41": [6.05, 6.67, 3.94], "O43": [6.65, 5.75, 9.08], "O44": [5.31, 9.37, 9.8], "O45": [6.16, 11.11, 3.0], "O46": [8.96, 2.02, 10.57], "O47": [6.84, 8.49, 5.02], "O51": [3.31, 5.77, 7.95], "O52": [6.28, 3.0, 10.45], "O53": [7.93, 4.53, 1.04], "O54": [12.25, 10.52, 10.04], "O55": [4.24, 6.0, 10.5], "O56": [9.13, 10.21, 6.95], "O60": [9.39, 9.94, 1.24], "O61": [11.61, 5.7, 1.18], "O62": [9.34, 4.49, 9.12], "O63": [1.63, 5.03, 10.34], "O64": [2.79, 2.55, 6.93], "O65": [12.25, 8.25, -0.52], "O66": [2.56, 5.17, 1.82], "O67": [9.73, 7.52, 7.01], "O68": [11.6, 3.18, 10.0], "O69": [3.49, 3.21, 9.46], "O70": [9.83, 1.62, 8.19], "O74": [11.07, 7.76, 3.76], "O75": [7.9, 10.7, 9.74], "O76": [3.75, 0.78, 2.31], "O77": [11.66, 5.63, 7.55], "O78": [9.17, 7.04, 0.23], "O81": [5.57, 4.81, 2.25], "O82": [4.16, 1.1, 5.27], "O84": [3.44, 9.29, 4.65], "O85": [0.51, 8.01, 7.93], "O86": [9.88, 10.6, 3.98], "O88": [10.13, 8.93, 9.46], "O90": [1.69, 7.95, 2.65], "O91": [4.55, 8.01, 2.32], "O92": [7.52, 8.27, 8.49], "O94": [7.02, 8.77, 0.12], "O95": [0.95, 0.14, 6.86], "O96": [4.4, 9.36, 7.34], "O97": [5.51, 3.08, 6.7], "O98": [8.12, 7.69, 2.62], "O100": [10.5, 0.97, 1.85], "O101": [12.03, 0.83, 4.05], "O102": [12.05, 9.46, 5.06], "O103": [7.19, 0.89, 5.95], "B106": [11.76, 8.15, 4.92]}}]}